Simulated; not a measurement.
{"formula": "YMg2Ag3", "space_group": "P4/mmm", "property": "Bader charges", "method": {"name": "r²SCAN, with Bader's analysis of the density", "program": "our DFT code", "known_error": "In our tests on over 100 crystals, our DFT code's and VASP's mean charges of an element differed by 0.01 e in the median, and by about 0.3 e at most, in perchlorates, where our DFT code's match a calculation with all the electrons."}, "notes": ["A Bader charge is not an oxidation state: in a salt it's usually smaller, and in an alloy it also counts how the atoms share the space.", "Our own script averages the atoms' charges, and gives any maximum of the density on a bond between two like atoms of a non-metal or metalloid to those atoms.", "Electrons between the atoms, as in an electride, count as an atom's unless the density has a maximum there."], "values": {"mean_charges_e": {"Y": 1.57, "Mg": 1.53, "Ag": -1.55}, "mean_basin_volumes_Å3": {"Y": 16.8, "Mg": 6.6, "Ag": 30.0}}, "structure": {"cell": {"a": 3.396, "c": 10.407}, "sites": [["Y", "1a", 0, 0, 0], ["Mg", "2g", 0, 0, 0.344], ["Ag", "1d", 0.5, 0.5, 0.5], ["Ag", "2h", 0.5, 0.5, 0.1938]], "relaxed_in": "r²SCAN", "starting_structure": "a calculated one from the Alexandria database"}, "ground_state": {"method": "r²SCAN", "program": "our DFT code", "energy_above_hull_meV_per_atom": 39, "magnetic_order": "none"}, "run_times": {"this_property": ["Our DFT code, r²SCAN single point with Bader charges (6 atoms, 726 k-points): 11 s on 4 vCPUs (AMD EPYC)."]}}